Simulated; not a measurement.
{"formula": "CsLiZrSe3", "space_group": "P2_1/m", "property": "refractive index and optical absorption", "method": {"name": "r²SCAN+rVV10 by independent particles, moved to HSE06's gap, without excitons, local fields, phonons or spin–orbit coupling", "program": "dft", "known_error": "In our tests on 54 crystals with direct gaps over 1.2 eV, it missed the refractive index measured below the gap by 3% on average, while Abbe numbers were about a quarter too high, and absorption near the edge was often only half the measured."}, "notes": ["The onsets share the error of HSE06's gap. In our tests on 150 semiconductors to which it gave 1 to 4 eV, HSE06 missed the measured gap by 0.3 eV on average, and was up to about 1 eV too narrow in ionic ones.", "The remaining notes are on the crystal's structure and ground state.", "The gap in r²SCAN+rVV10 is typically 20 to 30% too narrow, by our tests."], "caution": "Some of these results are doubtful; see the notes after them.", "values": {"refractive_index_at_long_wavelengths": 2.47, "electronic_permittivity": 6.1, "refractive_index_at_589_nm": 2.99, "refractive_index_at_589_nm_by_polarisation": {"at 18° from a": 2.56, "at 41° from c": 2.85, "along b": 3.5}, "birefringence_at_long_wavelengths": 0.278, "birefringence_at_589_nm": 0.944, "abbe_number": null, "onset_of_direct_absorption_at_1_per_μm_eV": 2.02, "onset_above_band_gap_eV": 0.22, "onset_of_direct_absorption_at_10_per_μm_eV": 2.9, "direct_absorption_at_589_nm_per_μm": 3.7, "efficiency_of_an_ideal_solar_cell_0.5_μm_thick_by_direct_absorption_percent": 20.8}, "structure": {"cell": {"a": 9.259, "b": 4.002, "c": 9.957, "beta": 112.36}, "sites": [["Cs", "2e", 0.2284, 0.25, 0.265], ["Li", "2e", 0.0753, 0.25, 0.6034], ["Zr", "2e", 0.6806, 0.25, 0.1532], ["Se", "2e", 0.1333, 0.25, 0.871], ["Se", "2e", 0.5255, 0.25, 0.8549], ["Se", "2e", 0.7848, 0.25, 0.4356]], "relaxed_in": "r²SCAN+rVV10", "starting_structure": "a calculated one from the Alexandria database"}, "ground_state": {"method": "r²SCAN+rVV10", "program": "dft", "energy_above_hull_meV_per_atom": 7, "magnetic_order": "none"}, "notes_on_the_results": {"notes": ["Every transition is moved up by 0.43 eV, which makes the least direct gap 1.80 eV, as in HSE06. That is also its band gap, to within 0.02 eV.", "The transition across r²SCAN+rVV10's least direct gap, at Γ, is forbidden or nearly so: its Kane energy 2|p|²/m is under 0.01 eV. The first transition at that point whose mean Kane energy is 1 eV or more lies 0.99 eV higher.", "Some polarisation reaches 1 per μm at 1.94 eV, and at 2.19 eV all of them do, a spread of 0.25 eV. The first polarisation lies along b and the last at 13° from a, 90° apart.", "Up to 9 eV, the mean ε₂, smoothed by 0.1 eV, has peaks of 1.9 at 2.3 eV, 7.7 at 3.3 eV, 6.7 at 5.3 eV and 6.3 at 5.9 eV.", "Light of 589 nm lies above the direct gap, so the index there is the real part of a complex one, which we haven't tested and which can change fast with the wavelength. The mean index rises by 0.0725 from 656 to 486 nm, for an Abbe number of 27.5, which doesn't count, since the crystal absorbs at or near those wavelengths.", "Sunlight (AM1.5G) offers 19.9 mA/cm² above the band gap of 1.79 eV, of which a film 500 nm thick on a mirror, with no reflection at its front, absorbs 15.2. With only the radiative loss of a perfect absorber with that gap, a film's efficiency would be 20.8%.", "Spin–orbit coupling, which is left out, narrows the least direct gap by 0.12 eV, and may move the onsets by as much.", "The remaining notes are on the crystal's structure and ground state.", "The crystal lies 7 meV per atom above another structure of this formula, one from OQMD in space group Cmcm."]}, "run_times": {"this_property": ["HSE06 single point with band energies (12 atoms, 48 k-points, bands at 3 k-points): 26 s on 16 vCPUs (AMD EPYC).", "r²SCAN+rVV10 single point with independent-particle optics (12 atoms, 63 k-points, 143 bands, k·p interpolation between the k-points): 76 s on 4 vCPUs (Intel Xeon).", "r²SCAN+rVV10 single point with independent-particle optics (12 atoms, 63 k-points, 1 k-point for the optics, 30 empty bands): 41 s on 4 vCPUs (Intel Xeon).", "Together these used 15 vCPU-minutes."]}}